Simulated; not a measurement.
{"step": "CH3CH2I* → C2H5* + I*", "covered_by": "CH3*, 6 in the cell, or 5.9 a nm²", "face": "Ru(0001)", "about": "Part of a network of reactions for the thermal atomic layer deposition of Ru on itself. The slab was cut from the crystal at rev-vdW-DF2's lattice (a = 2.711, c = 4.276 Å), and is 6.4 Å thick, with its lowest 50% of atoms held. In rev-vdW-DF2's tests of this slab with Cl, CO and an adatom, a finer k-mesh than the energies' moved an energy of adsorption by up to 0.01 eV (0.5%), a wider cell (where the site was the same) by 0.01 eV (0.6%), and more held layers by 0.07 eV (3.3%), where the percentages are of those energies' mean size.", "method": "Plane-wave PAW DFT in our DFT code. rev-vdW-DF2 made the structures and vibrations, from starts that learned potentials proposed, and r²SCAN+rVV10, optB88-vdW and RPBE are single points on those structures. optB88-vdW is close kin to rev-vdW-DF2, so their agreement shows little. RPBE has no dispersion, so it binds large fragments too weakly, to the slab and to each other. A star marks what is adsorbed. Energies are electronic, with no zero-point energy unless they say so. PET-MAD ran with D3 dispersion. The slab is Ru64, with its lowest 32 atoms held, in a cell of 1.02 nm² by 25 Å, with a dipole correction. Its k-mesh is 2×2 shifted for structures and 3×3 shifted for energies, which are extrapolated from a Gaussian smearing of 0.2 eV. Each energy had a search for lower electronic states. rev-vdW-DF2's also tested for a magnet, and the other methods have spin only where it found one. In a bond or a structure the slab's atoms are marked (s) and the layer's (l), and z is from the slab's highest atom under the layer alone. Atoms count as bonded within 1.22 times the sum of their covalent radii plus 0.1 Å, and hollows of different stacking aren't told apart. Wavenumbers are with the slab held still, so by the reduced mass the stretch of a bond to one of its atoms is too low, by up to about half where that atom is much the lighter. The layer is held still too, so the stretch of a heavy atom's bond to one of its light atoms can be several times too low. The layer's copies are spectators, and whatever the equation names is added to them. Every structure has that same count, which stay whole on the slab but are arranged anew, and its energy is taken against the layer alone, as its own search arranged it, which needn't be the lowest way. What is added can squeeze the spectators into the rest of a small cell, which can cost more than on a wide face at this coverage. Only a metal atom that is added, bare or in a complex, may bond to spectators, and not if one of its ligands is their like. Any other bond to one counts as another species, and so as another step. Whether such a layer would form, or last at a process's temperature, isn't tested here. Each reactant and product is at its lowest found, in a cell of its own with the whole layer.", "the_layer_alone_in_rev-vdW-DF2": {"copies_by_their_bonds": {"C to 3 Ru": 4, "C to 2 Ru": 2}}, "search": "The learned potential PET-MAD began 18 scans and 40 guesses with the bonds half made, tried tops in 112 further arrangements of the spectators, and refined the lowest. DFT tried 3 of its lowest paths, and a lower one may exist. Moves between sites, of the spectators too, are taken to be faster than the step.", "known_errors": ["Against 15 barriers of small molecules on Ru, Rh, Ir and NiAl, derived from measurements (three are those of functionals that match molecular beams, one of them RPBE), the mean absolute error was 0.41 eV (46% of the mean size) in rev-vdW-DF2, 0.50 (55%) in r²SCAN+rVV10, 0.35 (39%) in optB88-vdW and 0.16 (18%) in RPBE. On average rev-vdW-DF2 put the 7 from the gas 0.56 eV (77%) too low, the 5 splittings on the surface 0.29 eV (31%) too low and the 3 recombinations 0.28 eV (22%) too high. In rev-vdW-DF2, 29 differences between them of over 0.2 eV (0.87 on average) were 58% off, and 86% had the right sign. So rev-vdW-DF2 missed our pass mark (0.2 eV and 25%, with differences under 50% off and 85% right in sign). RPBE met it. Trends between faces are barely tested. No measured case had a halogen, a precursor or a large ligand, or was on Mo or a silicide.", "That check is of clean faces. Among spectators only two values were checked, water's binding among O on Ru and CO's barrier to burning among O on Rh (with 0.44 of a layer, against the measured 0.5), and the mean absolute error was 0.18 eV (20% of the mean size) in rev-vdW-DF2, 0.33 (37%) in r²SCAN+rVV10, 0.18 (21%) in optB88-vdW and 0.27 (30%) in RPBE. These are too few for a pass.", "A lower arrangement may exist. A fragment that is no step's reactant has seldom had such a start.", "Of 161 random states and tops on covered faces, a search twice as long from another seed found one lower by over 0.1 eV for 29 (18%), by 1.12 eV at most, and only a higher one for 25. It found one for 1 of the 2 that had none.", "In 14 random cases with no spin in the narrower cells, VASP's r²SCAN+rVV10 gave the saddles' heights over their two ends within 0.008 eV of this program's on average (1.0% of their mean size), and 0.04 eV at worst."], "outcome": "The top is a saddle that was converged on DFT's forces, with a negative curvature along its mode. DFT relaxations from its two sides gave the structures before and after it. Those could stop at 0.05 eV/Å, so either may be a shelf and no true minimum.", "top_above_the_reactants_eV": {"covered": {"rev-vdW-DF2": 0.17, "r²SCAN+rVV10": 0.02, "optB88-vdW": 0.1}, "clean": {"rev-vdW-DF2": 0.1, "r²SCAN+rVV10": 0.13, "optB88-vdW": 0.11, "RPBE": 0.16}}, "top_above_the_free_molecule_eV": {"covered": {"rev-vdW-DF2": -0.66, "r²SCAN+rVV10": -0.86, "optB88-vdW": -0.92, "RPBE": 0.26, "range": "1.18 eV, 175% of their mean size (0.26 eV without RPBE)", "signs": "differ, but only by RPBE's"}, "clean": {"rev-vdW-DF2": -1.33, "r²SCAN+rVV10": -1.51, "optB88-vdW": -1.28, "RPBE": -0.28}}, "top_above_the_products_eV": {"covered": {"rev-vdW-DF2": 1.74, "r²SCAN+rVV10": 1.77, "optB88-vdW": 1.74, "RPBE": 1.27, "range": "0.50 eV, 31% of their mean size (0.03 eV without RPBE)"}, "clean": {"rev-vdW-DF2": 1.74, "r²SCAN+rVV10": 1.97, "optB88-vdW": 1.63, "RPBE": 1.49}}, "reaction_energy_eV": {"covered": {"rev-vdW-DF2": -1.57, "r²SCAN+rVV10": -1.75, "optB88-vdW": -1.64, "signs": "agree"}, "clean": {"rev-vdW-DF2": -1.63, "r²SCAN+rVV10": -1.84, "optB88-vdW": -1.51, "RPBE": -1.32}}, "rise_of_the_top_from_the_clean_face_eV": {"rev-vdW-DF2": 0.67, "r²SCAN+rVV10": 0.64, "optB88-vdW": 0.37, "RPBE": 0.54, "range": "0.30 eV, 54% of their mean size (0.30 eV without RPBE)", "signs": "agree"}, "rates": {"about": "By transition-state theory, at kT/h over the highest in free energy of the top and the two sides, with no tunnelling, diffusion or count of equivalent paths. Where two fragments meet, a constant is per site, and is to be multiplied by both coverages. The adsorbate's atoms vibrate harmonically on a rigid slab, with imaginary modes and those under 50 cm⁻¹ raised to that, which understates the entropy of what is loosely bound. They leave out the layer's own vibrations and the entropy of its arrangements.", "°C": [200, 300, 400], "forward": {"rev-vdW-DF2_zero_point_change_to_the_top_eV": -0.1, "rev-vdW-DF2_prefactor_over_the_top_at_300_°C_per_s": "2.8e+13", "log10_rate_constant_per_s": {"rev-vdW-DF2": [12.5, 12.8, 12.9], "r²SCAN+rVV10": [13.0, 13.1, 13.1], "optB88-vdW": [13.0, 13.1, 13.1], "RPBE": [12.1, 12.4, 12.6], "range": [0.9, 0.7, 0.5], "range_without_RPBE": [0.5, 0.3, 0.2]}}, "backward": {"rev-vdW-DF2_zero_point_change_to_the_top_eV": -0.06, "rev-vdW-DF2_prefactor_over_the_top_at_300_°C_per_s": "2.7e+14", "log10_rate_constant_per_s": {"rev-vdW-DF2": [-3.6, -0.4, 1.9], "r²SCAN+rVV10": [-5.1, -1.7, 0.8], "optB88-vdW": [-3.9, -0.7, 1.6], "RPBE": [1.4, 3.7, 5.4], "range": [6.5, 5.4, 4.6], "range_without_RPBE": [1.5, 1.3, 1.1]}}, "from_the_gas": {"about": "Of an ideal gas that is trapped at every collision, and then either leaves or takes this step, on 15 sites a nm². It assumes a free way to where the path begins, which may be a ready hole in the layer, so the real chance may be orders of magnitude lower.", "collisions_per_site_and_s_at_10_Pa": [6500.0, 5900.0, 5400.0], "log10_chance_per_collision_if_the_way_in_is_free": {"rev-vdW-DF2": [0.0, 0.0, 0.0], "r²SCAN+rVV10": [0.0, 0.0, 0.0], "optB88-vdW": [0.0, 0.0, 0.0], "RPBE": [-5.3, -4.8, -4.3], "range": [5.3, 4.8, 4.3], "range_without_RPBE": [0.0, 0.0, 0.0]}}}, "in_rev-vdW-DF2": {"apart": {"CH3CH2I*": "I to 1 Ru", "C2H5*": "C to 1 Ru", "I*": "I to 3 Ru"}, "along_the_path": {"before": {"eV_against_the_top_on_the_structures_mesh": -0.18, "parting_C5–I8_Å": 2.3, "bonded": "I to 3 Ru"}, "top": {"eV_against_the_top_on_the_structures_mesh": 0.0, "parting_C5–I8_Å": 2.91, "bonded": "I to 3 Ru"}, "after": {"eV_against_the_top_on_the_structures_mesh": -1.27, "parting_C5–I8_Å": 3.53, "bonded": "C to 1 Ru; I to 3 Ru"}}, "at_the_top": {"bonds_to_the_slab_Å": {"I8–Ru(s)": [2.69, 2.72, 2.87]}, "own_bonds_Å": {"C1–H2": 1.1, "C1–H3": 1.1, "C1–H4": 1.11, "C1–C5": 1.48, "C5–H6": 1.1, "C5–H7": 1.09}, "bader_charge_e": -0.09, "bader_charges_e": {"C1": 0.03, "H2": 0.01, "H3": 0.01, "H4": 0.02, "C5": -0.1, "H6": 0.02, "H7": 0.03, "I8": -0.1}, "work_function_eV": {"the_layer_alone": 3.84, "with_it": 4.03}, "moment_of_the_cell_μB": 0.91, "wavenumbers_cm-1": "88i 46 51 68 84 88 118 135 142 403 671 789 949 1048 1163 1343 1404 1420 1425 2866 2951 2977 2999 3105", "to_the_nearest_spectators_Å": ["H2–H(l) 2.30", "H6–H(l) 2.66", "I8–H(l) 3.05"], "structure_Å": "C1 0.00 0.00 4.57; H2 -0.94 -0.21 4.04; H3 0.14 -0.78 5.33; H4 -0.16 0.95 5.12; C5 1.16 0.10 3.64; H6 1.05 0.66 2.71; H7 2.17 -0.03 4.02; I8 1.13 -2.43 2.21; Ru(s) -0.26 -1.84 -0.05; Ru(s) 1.08 -4.20 -0.05; Ru(s) 2.44 -1.84 -0.07; H(l) -2.02 0.23 2.06; H(l) 2.88 2.50 2.13; H(l) 4.17 -2.28 2.55"}}, "doubts": ["The barrier to getting through the layer from the gas has no estimate here, and may be what limits this step."], "run_times": ["a search for a fragment's layers with the learned potential PET-MAD (120 atoms): 2,572 s on 16 vCPUs (AMD EPYC).", "anneals by molecular dynamics, and relaxations with a learned potential, and not DFT (88 atoms): 100 s on one shared H100.", "relaxations with a learned potential, and not DFT (88 atoms): 2 s on one shared H100.", "rev-vdW-DF2 relaxation of a slab in our DFT code, 4 runs (88 atoms): 51 to 123 s each on 16 vCPUs (AMD EPYC).", "rev-vdW-DF2 single point on a slab in our DFT code, with a search for lower electronic states, 5 runs (88 to 96 atoms): 25 to 641 s each on 16 vCPUs (AMD EPYC, Intel Xeon).", "a search for a fragment's poses with the learned potential PET-MAD (72 atoms): 176 s on 16 vCPUs (AMD EPYC).", "a search for a step's saddles with the learned potential PET-MAD, 2 runs (72 to 96 atoms): 1,967 to 2,971 s each on 16 vCPUs (AMD EPYC, Intel Xeon).", "a search for a fragment's poses among spectators with the learned potential PET-MAD (96 atoms): 440 s on 16 vCPUs (AMD EPYC).", "rev-vdW-DF2 search for a saddle and its ends in our DFT code, with the learned potential PET-MAD choosing the steps, 2 runs (96 atoms): 945 to 3,309 s each on 16 vCPUs (AMD EPYC, Intel Xeon).", "r²SCAN+rVV10 single point on a slab in our DFT code, with a search for lower electronic states, 3 runs (88 to 96 atoms): 154 to 4,630 s each on 16 vCPUs (AMD EPYC, Intel Xeon).", "optB88-vdW single point on a slab in our DFT code, with a search for lower electronic states, 3 runs (88 to 96 atoms): 70 to 411 s each on 16 vCPUs (AMD EPYC, Intel Xeon).", "RPBE single point on a slab in our DFT code, with a search for lower electronic states, 3 runs (88 to 96 atoms): 59 to 489 s each on 16 vCPUs (AMD EPYC, Intel Xeon).", "rev-vdW-DF2 force constants of an adsorbate by finite differences in our DFT code, 4 runs (96 atoms): 380 to 724 s each on 16 vCPUs (AMD EPYC)."]}